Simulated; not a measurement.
{"formula": "Sc4Al3Ge", "space_group": "Pmm2", "property": "optical response and colour of a metal", "method": {"name": "r²SCAN", "program": "dft", "known_error": "In our tests on 21 metals, its reflectance near 633 nm missed the measured one by 4 percentage points in the median, but by 19 to 28 in copper, TiN and AuAl₂, and in an earlier test by 38 in VN."}, "notes": ["The spectrum is that of independent particles, without local fields or spin–orbit coupling. The free electrons' damping isn't calculated, but taken as 0.1 eV. The transitions between bands are smeared by 0.1 eV, and their lifetimes, which would smooth peaks and dips, are left out.", "A reflectance is a flat surface's at normal incidence, and the colour is that of its mirror reflection in daylight. They and ε are means over polarisations. The film is free-standing and has that mean ε, and the sunlight is AM1.5G. The sphere is far smaller than the wavelength, and a value for a range is a mean over photon energy.", "The lowest plasmon is taken as the first energy at which ε₁ rises through zero with an ε₂ under 2, or under 5 if that zero is sharp. The strongest peak of energy loss can lie far higher. Over 8 eV ε₁ often grazes zero, so the plasmon can be many eV wide, and another zero could have counted. Its energy hasn't been tested against measurement."], "values": {"unscreened_plasma_energy_of_free_electrons_eV": 3.09, "least_unscreened_plasma_energy_over_polarisations_eV": 2.44, "polarisation_of_plasmon_and_onset": "along a", "lowest_plasmon_eV": 14.43, "interband_onset_eV": null, "reflectance_percent": {"450 nm": 44, "550 nm": 43, "633 nm": 47, "650 nm": 47}, "permittivity_at_633_nm": {"ε1": 0.73, "ε2": 13}, "interband_ε2": {"0.5 eV": 56, "0.75 eV": 33, "1 eV": 20, "1.25 eV": 17, "1.5 eV": 17, "2 eV": 13, "3 eV": 9.2, "5 eV": 11}, "colour_CIELAB": {"L*": 72, "a*": 2, "b*": 1, "C*": 2}, "sunlight_absorbed_by_an_opaque_piece_percent": 48, "daylight_through_a_10_nm_film_percent": 35, "width_of_hyperbolic_range_eV": 0.0, "absorption_of_a_small_sphere_in_water_um2_per_um3": {"400 to 700 nm": 20, "700 to 1350 nm": 7.7}, "mean_interband_ε2_from_800_to_2500_nm": 26}, "structure": {"cell": {"a": 3.881, "b": 4.101, "c": 10.36}, "sites": [["Sc", "1a", 0, 0, 0], ["Sc", "1b", 0, 0.5, 0.4966], ["Sc", "1c", 0.5, 0, 0.2728], ["Sc", "1d", 0.5, 0.5, 0.7791], ["Al", "1a", 0, 0, 0.7201], ["Al", "1b", 0, 0.5, 0.214], ["Al", "1c", 0.5, 0, 0.557], ["Ge", "1d", 0.5, 0.5, 0.0538]], "relaxed_in": "r²SCAN", "starting_structure": "a guess, made by putting other elements into a known structure and scaling its cell"}, "ground_state": {"method": "r²SCAN", "program": "dft", "energy_above_hull_meV_per_atom": 107, "magnetic_order": "none"}, "notes_on_the_results": {"notes": ["The free electrons' plasma energy is 3.09 eV (4.0 along a, 2.4 along b and 2.5 along c). The plasmon is given for light polarised along a, where the crystal conducts best. That polarisation's ε₁ first rises through zero at 1.80 eV, but with an ε₂ of 11 that is too damped to count as a plasmon. The lowest zero that is sharp, or has little loss, is the plasmon at 14.43 eV.", "Up to 8 eV, the mean ε₂ of the transitions between bands has a local peak of 13 at 5.4 eV. For light polarised along a, the ε₂ of the transitions between bands is already over 1 at 0.3 eV, the lowest energy that is looked at, so no onset is given. A clear window, in which it stays under 1 just above the plasmon, is looked for only where the plasmon lies under 5 eV.", "At 633 nm, by axis, ε is 2.3 + 12i along a, 4.5 + 14i along b and −4.6 + 12i along c. Depending on the polarisation, it reflects 42% along a, 44% along b and 55% along c, a contrast of 12 points by the unrounded values.", "Between 0.5 and 5 eV, a small sphere of it in water absorbs with its most prominent peak at 3.48 eV, where its cross-section for each volume is 33 μm² per μm³ and ε is 1.5 + 7.9i for the polarisation that absorbs most. The sphere's plasmon needs ε₁ near −3.5 and a small ε₂.", "From 1.16 eV to 2.18 eV, ε₁ is negative for one polarisation and positive for another, and that is the widest of several such stretches. But to count as hyperbolic it has to be larger in size than ε₂ in both, and no such range is 0.05 eV wide. Within that stretch it comes nearest at 1.92 eV, where ε is 2.0 + 12i along a, 4.7 + 14i along b and −5.2 + 13i along c."]}, "run_times": {"this_property": ["r²SCAN single point with independent-particle optics (8 atoms, 336 k-points, 168-point k-mesh for the optics, 104 bands, k·p interpolation between the k-points): 70 s on 4 vCPUs (AMD EPYC)."]}}